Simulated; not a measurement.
{"material": "amorphous Al₀.₈Si₀.₂O₁.₃₇N₀.₁₅ on GaN", "family": "amorphous insulators on GaN and silicon carbide", "design": {"channel": "GaN", "host": "Al", "guest": "Si", "share": 0.2, "nitrogen": 0.1}, "what": "one periodic stack of amorphous Al₀.₈Si₀.₂O₁.₃₇N₀.₁₅ and GaN(0001), with two interfaces", "formula": "Al40Ga120H18N128O77Si10", "method": "Quenched from the melt with the learned potential PET-MAD, and partly relaxed in r²SCAN with the channel's inner planes held. The barriers use this stack's line-up, HSE06 edges for the channel, and dielectric-dependent PBE0 edges for the vibrating glass. The channel is two mirrored halves, whose backs are capped with hydrogen and face each other across a gap.", "check_against_measurements": {"summary": "Barriers for holes were compared with 18 photoemission values from three groups, mostly of simple oxides on GaN. A change of insulator within one group's values was 0.63 eV off, against 1.03 eV for predicting no change, but among the metal oxides alone it was hardly better than predicting no change. Barriers for electrons failed the same check (1.6 eV off, no better than no change), and oxynitrides, the interface's own dipole and the other properties are unchecked.", "properties": {"barrier for holes": {"bar": "missed, with an error in a change of 0.63 eV, where 0.5 was allowed and predicting no change gives 1.03", "least_change_taken_as_resolved": "0.65 eV"}}, "failed": {"barrier for electrons": "an error in a change of 1.63 eV, against a bar of 0.50 and 1.60 for predicting no change"}}, "known_limit": "Against 12 measured cases on GaN and SiC, ten of this method's conduction edges were within about 0.8 eV, as often high as low. MgO's was about 3 eV too low, and that of an oxide of Al and Ti 1.5 eV too high. So a change in the barrier for electrons between insulators was no better than predicting none.", "caveats": ["By our own rule, a cell is partly crystallised if its cations' strongest Bragg peak is over half a perfect crystal's. Glassy ones have 0.15 to 0.4 of it, and some lie between.", "The hybrid's gaps of these glasses can miss those of real films by about 2 eV either way. Silica's is 9.9 eV against a measured 8.9 (Afanas'ev and Stesmans, 2000), and MgO's barriers on GaN are 2.3 eV for holes and 0.1 for electrons, against a measured 1.2 and 2.8 (Supardan and colleagues, 2019)."], "against_photoemission": "This very pair wasn't compared. In the check's Al₂O₃ on GaN, the insulator's conduction edge over the channel's valence edge is 0.13 eV above the median of 3 series of measurements (whose values span 0.8 eV), and the barrier for holes is within 0.1 eV of the median of 2 series of measurements (whose values span 0.8 eV). Nitrogen moves the valence edge, and this design may miss by another amount.", "quench_ps": 13.8, "partly_crystallised": false, "strongest_bragg_peak_of_the_cations": 0.256, "barriers_ev": {"electrons": 3.13, "holes": 0.737}, "r2scan_gap_at_one_k_point_ev": 1.421, "largest_force_left_ev_angstrom": 0.069, "structure_from_learned_potential": {"lattice_angstrom": [[9.567, 5.524, 0.0], [-9.567, 5.524, 0.0], [0.0, 0.0, 45.635]], "sites_fractional": [["Ga", 0.0038, 0.5086, 0.6147], ["Ga", 0.1747, 0.841, 0.6125], ["Ga", 0.0001, 0.0047, 0.6151], ["Ga", 0.18, 0.3495, 0.6186], ["Ga", 0.34, 0.6761, 0.6124], ["Ga", 0.3431, 0.1807, 0.615], ["Ga", 0.5086, 0.508, 0.6146], ["Ga", 0.6724, 0.8412, 0.6153], ["Ga", 0.508, 0.0082, 0.6114], ["Ga", 0.6705, 0.3388, 0.612], ["Ga", 0.8419, 0.6786, 0.6161], ["Ga", 0.8378, 0.1725, 0.6146], ["N", 0.1702, 0.6717, 0.5998], ["N", 0.3397, 0.0107, 0.6003], ["N", 0.1711, 0.1758, 0.6037], ["N", 0.3415, 0.5093, 0.6006], ["N", 0.5054, 0.8417, 0.5993], ["N", 0.5058, 0.3393, 0.5991], ["N", 0.6763, 0.6753, 0.6011], ["N", 0.8366, 0.0075, 0.6001], ["N", 0.6734, 0.1747, 0.599], ["N", 0.8369, 0.5085, 0.6013], ["N", 0.0074, 0.8406, 0.6007], ["N", 0.0083, 0.3418, 0.6029], ["Ga", 0.167, 0.6669, 0.5573], ["Ga", 0.3342, 0.0018, 0.5575], ["Ga", 0.1671, 0.1682, 0.5591], ["Ga", 0.3341, 0.5003, 0.5581], ["Ga", 0.5011, 0.8341, 0.5571], ["Ga", 0.5004, 0.3338, 0.5572], ["Ga", 0.668, 0.6677, 0.5584], ["Ga", 0.8331, 0.0006, 0.5579], ["Ga", 0.668, 0.1677, 0.5569], ["Ga", 0.834, 0.5018, 0.5579], ["Ga", 0.0002, 0.8339, 0.5579], ["Ga", 0.0018, 0.3344, 0.5589], ["N", 0.0, 0.5, 0.5439], ["N", 0.1667, 0.8333, 0.5439], ["N", 0.0, 0.0, 0.5439], ["N", 0.1667, 0.3333, 0.5439], ["N", 0.3333, 0.6667, 0.5439], ["N", 0.3333, 0.1667, 0.5439], ["N", 0.5, 0.5, 0.5439], ["N", 0.6667, 0.8333, 0.5439], ["N", 0.5, 0.0, 0.5439], ["N", 0.6667, 0.3333, 0.5439], ["N", 0.8333, 0.6667, 0.5439], ["N", 0.8333, 0.1667, 0.5439], ["Ga", 0.0, 0.5, 0.501], ["Ga", 0.1667, 0.8333, 0.501], ["Ga", 0.0, 0.0, 0.501], ["Ga", 0.1667, 0.3333, 0.501], ["Ga", 0.3333, 0.6667, 0.501], ["Ga", 0.3333, 0.1667, 0.501], ["Ga", 0.5, 0.5, 0.501], ["Ga", 0.6667, 0.8333, 0.501], ["Ga", 0.5, 0.0, 0.501], ["Ga", 0.6667, 0.3333, 0.501], ["Ga", 0.8333, 0.6667, 0.501], ["Ga", 0.8333, 0.1667, 0.501], ["N", 0.1667, 0.6667, 0.487], ["N", 0.3333, 1.0, 0.487], ["N", 0.1667, 0.1667, 0.487], ["N", 0.3333, 0.5, 0.487], ["N", 0.5, 0.8333, 0.487], ["N", 0.5, 0.3333, 0.487], ["N", 0.6667, 0.6667, 0.487], ["N", 0.8333, 1.0, 0.487], ["N", 0.6667, 0.1667, 0.487], ["N", 0.8333, 0.5, 0.487], ["N", 0.0, 0.8333, 0.487], ["N", 1.0, 0.3333, 0.487], ["Ga", 0.1667, 0.6667, 0.4441], ["Ga", 0.3333, 1.0, 0.4441], ["Ga", 0.1667, 0.1667, 0.4441], ["Ga", 0.3333, 0.5, 0.4441], ["Ga", 0.5, 0.8333, 0.4441], ["Ga", 0.5, 0.3333, 0.4441], ["Ga", 0.6667, 0.6667, 0.4441], ["Ga", 0.8333, 1.0, 0.4441], ["Ga", 0.6667, 0.1667, 0.4441], ["Ga", 0.8333, 0.5, 0.4441], ["Ga", 0.0, 0.8333, 0.4441], ["Ga", 1.0, 0.3333, 0.4441], ["N", 0.0, 0.5, 0.4301], ["N", 0.1667, 0.8333, 0.4301], ["N", 0.0, 0.0, 0.4301], ["N", 0.1667, 0.3333, 0.4301], ["N", 0.3333, 0.6667, 0.4301], ["N", 0.3333, 0.1667, 0.4301], ["N", 0.5, 0.5, 0.4301], ["N", 0.6667, 0.8333, 0.4301], ["N", 0.5, 0.0, 0.4301], ["N", 0.6667, 0.3333, 0.4301], ["N", 0.8333, 0.6667, 0.4301], ["N", 0.8333, 0.1667, 0.4301], ["Ga", 0.0, 0.5, 0.3872], ["Ga", 0.1667, 0.8333, 0.3872], ["Ga", 0.0, 0.0, 0.3872], ["Ga", 0.1667, 0.3333, 0.3872], ["Ga", 0.3333, 0.6667, 0.3872], ["Ga", 0.3333, 0.1667, 0.3872], ["Ga", 0.5, 0.5, 0.3872], ["Ga", 0.6667, 0.8333, 0.3872], ["Ga", 0.5, 0.0, 0.3872], ["Ga", 0.6667, 0.3333, 0.3872], ["Ga", 0.8333, 0.6667, 0.3872], ["Ga", 0.8333, 0.1667, 0.3872], ["N", 0.1667, 0.6667, 0.3732], ["N", 0.3333, 1.0, 0.3732], ["N", 0.1667, 0.1667, 0.3732], ["N", 0.3333, 0.5, 0.3732], ["N", 0.5, 0.8333, 0.3732], ["N", 0.5, 0.3333, 0.3732], ["N", 0.6667, 0.6667, 0.3732], ["N", 0.8333, 1.0, 0.3732], ["N", 0.6667, 0.1667, 0.3732], ["N", 0.8333, 0.5, 0.3732], ["N", 0.0, 0.8333, 0.3732], ["N", 1.0, 0.3333, 0.3732], ["H", 0.3333, 1.0, 0.3508], ["H", 0.1667, 0.1667, 0.3508], ["H", 0.3333, 0.5, 0.3508], ["H", 0.5, 0.8333, 0.3508], ["H", 0.6667, 0.6667, 0.3508], ["H", 0.6667, 0.1667, 0.3508], ["H", 0.8333, 0.5, 0.3508], ["H", 0.0, 0.8333, 0.3508], ["H", 1.0, 0.3333, 0.3508], ["Ga", 0.0038, 0.5074, 0.0008], ["Ga", 0.1721, 0.8399, 0.0031], ["Ga", 0.0008, 0.0023, 0.0005], ["Ga", 0.1619, 0.3346, 0.0005], ["Ga", 0.3369, 0.6647, 0.0016], ["Ga", 0.3343, 0.1688, 0.0004], ["Ga", 0.5019, 0.4934, 0.0039], ["Ga", 0.6664, 0.8313, 0.0015], ["Ga", 0.495, 0.9998, 0.9995], ["Ga", 0.6693, 0.3296, 0.999], ["Ga", 0.8354, 0.6717, 0.9999], ["Ga", 0.8262, 0.1593, 0.9958], ["N", 0.1727, 0.6711, 0.015], ["N", 0.3343, 0.0033, 0.0161], ["N", 0.1659, 0.1697, 0.0137], ["N", 0.3329, 0.4954, 0.0152], ["N", 0.5009, 0.8344, 0.0135], ["N", 0.5051, 0.3299, 0.0154], ["N", 0.6686, 0.666, 0.0149], ["N", 0.8317, 0.9992, 0.014], ["N", 0.6656, 0.1629, 0.0131], ["N", 0.8338, 0.5029, 0.0125], ["N", 0.0016, 0.836, 0.0146], ["N", 0.9921, 0.3328, 0.0132], ["Ga", 0.1675, 0.6671, 0.0576], ["Ga", 0.3342, 0.0009, 0.0579], ["Ga", 0.1669, 0.1672, 0.0568], ["Ga", 0.3326, 0.4988, 0.0577], ["Ga", 0.5003, 0.8341, 0.0569], ["Ga", 0.5007, 0.3319, 0.0575], ["Ga", 0.6676, 0.6671, 0.0576], ["Ga", 0.8333, 0.001, 0.0567], ["Ga", 0.6672, 0.1661, 0.0561], ["Ga", 0.8329, 0.5001, 0.0564], ["Ga", 1.0, 0.834, 0.0573], ["Ga", 0.998, 0.3324, 0.0563], ["N", 0.0, 0.5, 0.0709], ["N", 0.1667, 0.8333, 0.0709], ["N", 0.0, 0.0, 0.0709], ["N", 0.1667, 0.3333, 0.0709], ["N", 0.3333, 0.6667, 0.0709], ["N", 0.3333, 0.1667, 0.0709], ["N", 0.5, 0.5, 0.0709], ["N", 0.6667, 0.8333, 0.0709], ["N", 0.5, 0.0, 0.0709], ["N", 0.6667, 0.3333, 0.0709], ["N", 0.8333, 0.6667, 0.0709], ["N", 0.8333, 0.1667, 0.0709], ["Ga", 0.0, 0.5, 0.1138], ["Ga", 0.1667, 0.8333, 0.1138], ["Ga", 0.0, 0.0, 0.1138], ["Ga", 0.1667, 0.3333, 0.1138], ["Ga", 0.3333, 0.6667, 0.1138], ["Ga", 0.3333, 0.1667, 0.1138], ["Ga", 0.5, 0.5, 0.1138], ["Ga", 0.6667, 0.8333, 0.1138], ["Ga", 0.5, 0.0, 0.1138], ["Ga", 0.6667, 0.3333, 0.1138], ["Ga", 0.8333, 0.6667, 0.1138], ["Ga", 0.8333, 0.1667, 0.1138], ["N", 0.1667, 0.6667, 0.1279], ["N", 0.3333, 1.0, 0.1279], ["N", 0.1667, 0.1667, 0.1279], ["N", 0.3333, 0.5, 0.1279], ["N", 0.5, 0.8333, 0.1279], ["N", 0.5, 0.3333, 0.1279], ["N", 0.6667, 0.6667, 0.1279], ["N", 0.8333, 1.0, 0.1279], ["N", 0.6667, 0.1667, 0.1279], ["N", 0.8333, 0.5, 0.1279], ["N", 0.0, 0.8333, 0.1279], ["N", 1.0, 0.3333, 0.1279], ["Ga", 0.1667, 0.6667, 0.1707], ["Ga", 0.3333, 1.0, 0.1707], ["Ga", 0.1667, 0.1667, 0.1707], ["Ga", 0.3333, 0.5, 0.1707], ["Ga", 0.5, 0.8333, 0.1707], ["Ga", 0.5, 0.3333, 0.1707], ["Ga", 0.6667, 0.6667, 0.1707], ["Ga", 0.8333, 1.0, 0.1707], ["Ga", 0.6667, 0.1667, 0.1707], ["Ga", 0.8333, 0.5, 0.1707], ["Ga", 0.0, 0.8333, 0.1707], ["Ga", 1.0, 0.3333, 0.1707], ["N", 0.0, 0.5, 0.1848], ["N", 0.1667, 0.8333, 0.1848], ["N", 0.0, 0.0, 0.1848], ["N", 0.1667, 0.3333, 0.1848], ["N", 0.3333, 0.6667, 0.1848], ["N", 0.3333, 0.1667, 0.1848], ["N", 0.5, 0.5, 0.1848], ["N", 0.6667, 0.8333, 0.1848], ["N", 0.5, 0.0, 0.1848], ["N", 0.6667, 0.3333, 0.1848], ["N", 0.8333, 0.6667, 0.1848], ["N", 0.8333, 0.1667, 0.1848], ["Ga", 0.0, 0.5, 0.2276], ["Ga", 0.1667, 0.8333, 0.2276], ["Ga", 0.0, 0.0, 0.2276], ["Ga", 0.1667, 0.3333, 0.2276], ["Ga", 0.3333, 0.6667, 0.2276], ["Ga", 0.3333, 0.1667, 0.2276], ["Ga", 0.5, 0.5, 0.2276], ["Ga", 0.6667, 0.8333, 0.2276], ["Ga", 0.5, 0.0, 0.2276], ["Ga", 0.6667, 0.3333, 0.2276], ["Ga", 0.8333, 0.6667, 0.2276], ["Ga", 0.8333, 0.1667, 0.2276], ["N", 0.1667, 0.6667, 0.2417], ["N", 0.3333, 1.0, 0.2417], ["N", 0.1667, 0.1667, 0.2417], ["N", 0.3333, 0.5, 0.2417], ["N", 0.5, 0.8333, 0.2417], ["N", 0.5, 0.3333, 0.2417], ["N", 0.6667, 0.6667, 0.2417], ["N", 0.8333, 1.0, 0.2417], ["N", 0.6667, 0.1667, 0.2417], ["N", 0.8333, 0.5, 0.2417], ["N", 0.0, 0.8333, 0.2417], ["N", 1.0, 0.3333, 0.2417], ["H", 0.3333, 1.0, 0.264], ["H", 0.1667, 0.1667, 0.264], ["H", 0.3333, 0.5, 0.264], ["H", 0.5, 0.8333, 0.264], ["H", 0.6667, 0.6667, 0.264], ["H", 0.6667, 0.1667, 0.264], ["H", 0.8333, 0.5, 0.264], ["H", 0.0, 0.8333, 0.264], ["H", 1.0, 0.3333, 0.264], ["O", 0.5905, 0.1366, 0.8114], ["O", 0.3802, 0.1835, 0.6559], ["O", 0.7066, 0.6173, 0.8103], ["O", 0.7787, 0.0541, 0.7959], ["Al", 0.3783, 0.6582, 0.8983], ["O", 0.3356, 0.9842, 0.7049], ["Al", 0.6175, 0.4398, 0.7297], ["N", 0.8114, 0.1364, 0.9538], ["O", 0.3931, 0.1789, 0.8577], ["O", 0.6862, 0.4891, 0.6943], ["Al", 0.0304, 0.4676, 0.8884], ["O", 0.4892, 0.8481, 0.7054], ["N", 0.3884, 0.9165, 0.8643], ["O", 0.634, 0.8182, 0.6534], ["Al", 0.475, 0.1987, 0.821], ["Al", 0.4881, 0.755, 0.6734], ["Al", 0.6863, 0.9119, 0.8187], ["O", 0.8345, 0.7122, 0.7558], ["Al", 0.4359, 0.3345, 0.8787], ["O", 0.8727, 0.692, 0.6588], ["O", 0.6582, 0.7917, 0.9603], ["O", 0.1774, 0.8705, 0.9612], ["Al", 0.0585, 0.5532, 0.7202], ["O", 0.2836, 0.2504, 0.7671], ["N", 0.8051, 0.6949, 0.8668], ["Al", 0.506, 0.0064, 0.7204], ["O", 0.5158, 0.4921, 0.7512], ["Al", 0.4502, 0.8136, 0.847], ["O", 0.4726, 0.5872, 0.912], ["O", 0.3323, 0.7021, 0.6529], ["O", 0.3482, 0.6476, 0.7541], ["N", 0.3527, 0.1686, 0.96], ["Al", 0.0307, 0.7134, 0.9449], ["O", 0.6976, 0.3768, 0.7514], ["O", 0.8928, 0.4463, 0.7053], ["O", 0.0384, 0.7412, 0.9089], ["O", 0.1282, 0.0822, 0.8055], ["Si", 0.1932, 0.2441, 0.7947], ["O", 0.6842, 0.3309, 0.655], ["O", 0.0779, 0.9216, 0.6922], ["O", 0.5227, 0.3352, 0.9089], ["Al", 0.1662, 0.5114, 0.9462], ["Al", 0.7692, 0.8424, 0.8723], ["O", 0.1952, 0.5652, 0.9095], ["O", 0.5085, 0.0109, 0.7573], ["Al", 0.7581, 0.2545, 0.9328], ["O", 0.0012, 0.5737, 0.8622], ["O", 0.509, 0.474, 0.6523], ["O", 0.5176, 0.484, 0.9633], ["O", 0.2873, 0.3566, 0.8757], ["Al", 0.8944, 0.4744, 0.8317], ["Si", 0.1678, 0.8935, 0.7162], ["Al", 0.3674, 0.6564, 0.7914], ["O", 0.4906, 0.8362, 0.9135], ["O", 0.05, 0.3492, 0.8667], ["O", 0.6661, 0.3196, 0.9576], ["O", 0.9054, 0.3858, 0.9158], ["Al", 0.3667, 0.4865, 0.8424], ["Al", 0.4799, 0.7121, 0.7297], ["O", 0.4528, 0.3109, 0.7111], ["O", 0.0049, 0.5597, 0.6541], ["O", 0.1729, 0.5475, 0.6945], ["O", 0.0077, 0.8521, 0.8068], ["Si", 0.6727, 0.1742, 0.6679], ["Al", 0.9814, 0.7234, 0.8736], ["Al", 0.4371, 0.9619, 0.792], ["Al", 0.2855, 0.9989, 0.8687], ["Al", 0.1163, 0.6493, 0.7872], ["O", 0.3658, 0.6358, 0.8596], ["O", 0.3308, 0.0066, 0.912], ["Al", 0.0153, 0.3857, 0.7809], ["O", 0.5194, 0.0432, 0.6534], ["O", 0.9384, 0.9569, 0.6524], ["O", 0.0704, 0.1143, 0.8565], ["O", 0.1239, 0.7292, 0.7076], ["O", 0.1799, 0.5463, 0.8019], ["Al", 0.5414, 0.5007, 0.7901], ["O", 0.6435, 0.7814, 0.7449], ["O", 0.2458, 0.3448, 0.8215], ["N", 0.646, 0.1655, 0.7036], ["O", 0.9065, 0.9802, 0.7488], ["O", 0.4488, 0.9812, 0.9603], ["Al", 0.6786, 0.9675, 0.9256], ["Al", 0.8381, 0.8485, 0.9427], ["Al", 0.5092, 0.3283, 0.9456], ["O", 0.4273, 0.599, 0.6957], ["O", 0.0481, 0.5326, 0.757], ["O", 0.89, 0.3407, 0.8107], ["Al", 0.871, 0.6983, 0.7921], ["O", 0.3404, 0.0485, 0.8042], ["Al", 0.7431, 0.1991, 0.7912], ["N", 0.7932, 0.9073, 0.9098], ["O", 0.5284, 0.4893, 0.8558], ["O", 0.8038, 0.1728, 0.6538], ["O", 0.2385, 0.8199, 0.7862], ["Al", 0.5028, 0.625, 0.9477], ["O", 0.1506, 0.9325, 0.7484], ["O", 0.6298, 0.8612, 0.8559], ["O", 0.0698, 0.1992, 0.9093], ["O", 0.6413, 0.1017, 0.911], ["O", 0.8154, 0.8072, 0.7031], ["O", 0.0543, 0.5743, 0.9612], ["N", 0.4877, 0.8353, 0.8077], ["Si", 0.0268, 0.9807, 0.8337], ["Si", 0.9234, 0.8464, 0.6764], ["Al", 0.3519, 0.019, 0.6665], ["O", 0.4508, 0.5734, 0.8075], ["Al", 0.1771, 0.9497, 0.7867], ["O", 0.0595, 0.2504, 0.7806], ["Al", 0.4704, 0.9752, 0.8995], ["O", 0.5065, 0.3485, 0.8053], ["O", 0.8772, 0.7181, 0.9588], ["O", 0.2295, 0.3638, 0.7162], ["Al", 0.8958, 0.1124, 0.765], ["Si", 0.2618, 0.4659, 0.689], ["O", 0.8544, 0.9215, 0.8354], ["O", 0.9753, 0.0081, 0.9599], ["Si", 0.1135, 0.2516, 0.8762], ["O", 0.7306, 0.4346, 0.8443], ["Al", 0.1741, 0.6843, 0.6696], ["Al", 0.9908, 0.1676, 0.9424], ["Si", 0.6941, 0.5587, 0.8461], ["Al", 0.5209, 0.3571, 0.6746], ["N", 0.8529, 0.2475, 0.7566], ["Al", 0.7707, 0.3012, 0.7294], ["O", 0.2171, 0.8556, 0.6529], ["O", 0.9521, 0.6022, 0.803], ["Si", 0.3268, 0.0132, 0.9482], ["O", 0.3418, 0.6196, 0.9619], ["O", 0.2162, 0.3912, 0.6577], ["Al", 0.3513, 0.3446, 0.736], ["O", 0.1186, 0.3399, 0.9602], ["Al", 0.837, 0.5139, 0.6751], ["Si", 0.802, 0.8223, 0.7384], ["O", 0.1016, 0.9065, 0.8578]]}, "structure_after_r2scan": {"lattice_angstrom": [[9.567, 5.524, 0.0], [-9.567, 5.524, 0.0], [0.0, 0.0, 45.635]], "sites_fractional": [["Ga", 0.0008, 0.5052, 0.6147], ["Ga", 0.1721, 0.8373, 0.6126], ["Ga", 0.9963, 0.9997, 0.6154], ["Ga", 0.1765, 0.3455, 0.6185], ["Ga", 0.337, 0.6728, 0.6126], ["Ga", 0.3408, 0.1771, 0.6151], ["Ga", 0.5059, 0.5045, 0.6146], ["Ga", 0.6693, 0.8372, 0.6157], ["Ga", 0.5056, 0.005, 0.6114], ["Ga", 0.6691, 0.3352, 0.6121], ["Ga", 0.8392, 0.6743, 0.6161], ["Ga", 0.835, 0.1686, 0.6149], ["N", 0.1677, 0.6686, 0.5997], ["N", 0.3372, 0.0075, 0.6003], ["N", 0.1681, 0.1717, 0.6039], ["N", 0.3386, 0.5061, 0.6006], ["N", 0.5027, 0.8385, 0.5994], ["N", 0.5041, 0.3359, 0.5993], ["N", 0.6739, 0.6719, 0.6011], ["N", 0.8339, 0.0038, 0.6003], ["N", 0.6713, 0.1713, 0.5989], ["N", 0.8345, 0.5054, 0.601], ["N", 0.005, 0.837, 0.6008], ["N", 0.0051, 0.3383, 0.6029], ["Ga", 0.1667, 0.6666, 0.5574], ["Ga", 0.3339, 0.0015, 0.5576], ["Ga", 0.1666, 0.1677, 0.5594], ["Ga", 0.3338, 0.5001, 0.5582], ["Ga", 0.5009, 0.8337, 0.5573], ["Ga", 0.5003, 0.3336, 0.5574], ["Ga", 0.6679, 0.6674, 0.5585], ["Ga", 0.8327, 0.0002, 0.5581], ["Ga", 0.6678, 0.1674, 0.557], ["Ga", 0.8337, 0.5016, 0.558], ["Ga", 0.9999, 0.8335, 0.5581], ["Ga", 0.0013, 0.3339, 0.5591], ["N", 0.0, 0.5, 0.5439], ["N", 0.1667, 0.8333, 0.5439], ["N", 0.0, 0.0, 0.5439], ["N", 0.1667, 0.3333, 0.5439], ["N", 0.3333, 0.6667, 0.5439], ["N", 0.3333, 0.1667, 0.5439], ["N", 0.5, 0.5, 0.5439], ["N", 0.6667, 0.8333, 0.5439], ["N", 0.5, 0.0, 0.5439], ["N", 0.6667, 0.3333, 0.5439], ["N", 0.8333, 0.6667, 0.5439], ["N", 0.8333, 0.1667, 0.5439], ["Ga", 0.0, 0.5, 0.501], ["Ga", 0.1667, 0.8333, 0.501], ["Ga", 0.0, 0.0, 0.501], ["Ga", 0.1667, 0.3333, 0.501], ["Ga", 0.3333, 0.6667, 0.501], ["Ga", 0.3333, 0.1667, 0.501], ["Ga", 0.5, 0.5, 0.501], ["Ga", 0.6667, 0.8333, 0.501], ["Ga", 0.5, 0.0, 0.501], ["Ga", 0.6667, 0.3333, 0.501], ["Ga", 0.8333, 0.6667, 0.501], ["Ga", 0.8333, 0.1667, 0.501], ["N", 0.1667, 0.6667, 0.487], ["N", 0.3333, 1.0, 0.487], ["N", 0.1667, 0.1667, 0.487], ["N", 0.3333, 0.5, 0.487], ["N", 0.5, 0.8333, 0.487], ["N", 0.5, 0.3333, 0.487], ["N", 0.6667, 0.6667, 0.487], ["N", 0.8333, 1.0, 0.487], ["N", 0.6667, 0.1667, 0.487], ["N", 0.8333, 0.5, 0.487], ["N", 0.0, 0.8333, 0.487], ["N", 1.0, 0.3333, 0.487], ["Ga", 0.1667, 0.6667, 0.4441], ["Ga", 0.3333, 1.0, 0.4441], ["Ga", 0.1667, 0.1667, 0.4441], ["Ga", 0.3333, 0.5, 0.4441], ["Ga", 0.5, 0.8333, 0.4441], ["Ga", 0.5, 0.3333, 0.4441], ["Ga", 0.6667, 0.6667, 0.4441], ["Ga", 0.8333, 1.0, 0.4441], ["Ga", 0.6667, 0.1667, 0.4441], ["Ga", 0.8333, 0.5, 0.4441], ["Ga", 0.0, 0.8333, 0.4441], ["Ga", 1.0, 0.3333, 0.4441], ["N", 0.0, 0.5, 0.4301], ["N", 0.1667, 0.8333, 0.4301], ["N", 0.0, 0.0, 0.4301], ["N", 0.1667, 0.3333, 0.4301], ["N", 0.3333, 0.6667, 0.4301], ["N", 0.3333, 0.1667, 0.4301], ["N", 0.5, 0.5, 0.4301], ["N", 0.6667, 0.8333, 0.4301], ["N", 0.5, 0.0, 0.4301], ["N", 0.6667, 0.3333, 0.4301], ["N", 0.8333, 0.6667, 0.4301], ["N", 0.8333, 0.1667, 0.4301], ["Ga", 0.0, 0.5, 0.3872], ["Ga", 0.1667, 0.8333, 0.3872], ["Ga", 0.0, 0.0, 0.3872], ["Ga", 0.1667, 0.3333, 0.3872], ["Ga", 0.3333, 0.6667, 0.3872], ["Ga", 0.3333, 0.1667, 0.3872], ["Ga", 0.5, 0.5, 0.3872], ["Ga", 0.6667, 0.8333, 0.3872], ["Ga", 0.5, 0.0, 0.3872], ["Ga", 0.6667, 0.3333, 0.3872], ["Ga", 0.8333, 0.6667, 0.3872], ["Ga", 0.8333, 0.1667, 0.3872], ["N", 0.1667, 0.6667, 0.3732], ["N", 0.3333, 1.0, 0.3732], ["N", 0.1667, 0.1667, 0.3732], ["N", 0.3333, 0.5, 0.3732], ["N", 0.5, 0.8333, 0.3732], ["N", 0.5, 0.3333, 0.3732], ["N", 0.6667, 0.6667, 0.3732], ["N", 0.8333, 1.0, 0.3732], ["N", 0.6667, 0.1667, 0.3732], ["N", 0.8333, 0.5, 0.3732], ["N", 0.0, 0.8333, 0.3732], ["N", 1.0, 0.3333, 0.3732], ["H", 0.3333, 1.0, 0.3508], ["H", 0.1667, 0.1667, 0.3508], ["H", 0.3333, 0.5, 0.3508], ["H", 0.5, 0.8333, 0.3508], ["H", 0.6667, 0.6667, 0.3508], ["H", 0.6667, 0.1667, 0.3508], ["H", 0.8333, 0.5, 0.3508], ["H", 0.0, 0.8333, 0.3508], ["H", 1.0, 0.3333, 0.3508], ["Ga", 0.0004, 0.5028, 0.0007], ["Ga", 0.1688, 0.8358, 0.0027], ["Ga", 0.9969, 0.9974, 0.0002], ["Ga", 0.1585, 0.3298, 0.0002], ["Ga", 0.3333, 0.6605, 0.0011], ["Ga", 0.331, 0.164, 0.9999], ["Ga", 0.4989, 0.489, 0.0034], ["Ga", 0.6631, 0.8268, 0.001], ["Ga", 0.4915, 0.9954, 0.9994], ["Ga", 0.6658, 0.3251, 0.9986], ["Ga", 0.8322, 0.6672, 0.9997], ["Ga", 0.8216, 0.1539, 0.9957], ["N", 0.1698, 0.6674, 0.0148], ["N", 0.331, 0.9991, 0.0161], ["N", 0.1627, 0.1654, 0.0135], ["N", 0.3302, 0.4915, 0.015], ["N", 0.4978, 0.8301, 0.0134], ["N", 0.5019, 0.3257, 0.0152], ["N", 0.6656, 0.6618, 0.0148], ["N", 0.8284, 0.9947, 0.014], ["N", 0.6622, 0.1591, 0.0131], ["N", 0.8306, 0.4986, 0.0124], ["N", 0.9987, 0.832, 0.0146], ["N", 0.9895, 0.3292, 0.0133], ["Ga", 0.1674, 0.667, 0.0574], ["Ga", 0.3338, 0.0005, 0.0577], ["Ga", 0.1665, 0.1667, 0.0565], ["Ga", 0.3324, 0.4984, 0.0574], ["Ga", 0.4999, 0.8336, 0.0567], ["Ga", 0.5005, 0.3315, 0.0573], ["Ga", 0.6673, 0.6666, 0.0573], ["Ga", 0.8328, 0.0004, 0.0565], ["Ga", 0.6667, 0.1656, 0.056], ["Ga", 0.8324, 0.4996, 0.0563], ["Ga", 0.9997, 0.8337, 0.0572], ["Ga", 0.9976, 0.332, 0.0562], ["N", 0.0, 0.5, 0.0709], ["N", 0.1667, 0.8333, 0.0709], ["N", 0.0, 0.0, 0.0709], ["N", 0.1667, 0.3333, 0.0709], ["N", 0.3333, 0.6667, 0.0709], ["N", 0.3333, 0.1667, 0.0709], ["N", 0.5, 0.5, 0.0709], ["N", 0.6667, 0.8333, 0.0709], ["N", 0.5, 0.0, 0.0709], ["N", 0.6667, 0.3333, 0.0709], ["N", 0.8333, 0.6667, 0.0709], ["N", 0.8333, 0.1667, 0.0709], ["Ga", 0.0, 0.5, 0.1138], ["Ga", 0.1667, 0.8333, 0.1138], ["Ga", 0.0, 0.0, 0.1138], ["Ga", 0.1667, 0.3333, 0.1138], ["Ga", 0.3333, 0.6667, 0.1138], ["Ga", 0.3333, 0.1667, 0.1138], ["Ga", 0.5, 0.5, 0.1138], ["Ga", 0.6667, 0.8333, 0.1138], ["Ga", 0.5, 0.0, 0.1138], ["Ga", 0.6667, 0.3333, 0.1138], ["Ga", 0.8333, 0.6667, 0.1138], ["Ga", 0.8333, 0.1667, 0.1138], ["N", 0.1667, 0.6667, 0.1279], ["N", 0.3333, 1.0, 0.1279], ["N", 0.1667, 0.1667, 0.1279], ["N", 0.3333, 0.5, 0.1279], ["N", 0.5, 0.8333, 0.1279], ["N", 0.5, 0.3333, 0.1279], ["N", 0.6667, 0.6667, 0.1279], ["N", 0.8333, 1.0, 0.1279], ["N", 0.6667, 0.1667, 0.1279], ["N", 0.8333, 0.5, 0.1279], ["N", 0.0, 0.8333, 0.1279], ["N", 1.0, 0.3333, 0.1279], ["Ga", 0.1667, 0.6667, 0.1707], ["Ga", 0.3333, 1.0, 0.1707], ["Ga", 0.1667, 0.1667, 0.1707], ["Ga", 0.3333, 0.5, 0.1707], ["Ga", 0.5, 0.8333, 0.1707], ["Ga", 0.5, 0.3333, 0.1707], ["Ga", 0.6667, 0.6667, 0.1707], ["Ga", 0.8333, 1.0, 0.1707], ["Ga", 0.6667, 0.1667, 0.1707], ["Ga", 0.8333, 0.5, 0.1707], ["Ga", 0.0, 0.8333, 0.1707], ["Ga", 1.0, 0.3333, 0.1707], ["N", 0.0, 0.5, 0.1848], ["N", 0.1667, 0.8333, 0.1848], ["N", 0.0, 0.0, 0.1848], ["N", 0.1667, 0.3333, 0.1848], ["N", 0.3333, 0.6667, 0.1848], ["N", 0.3333, 0.1667, 0.1848], ["N", 0.5, 0.5, 0.1848], ["N", 0.6667, 0.8333, 0.1848], ["N", 0.5, 0.0, 0.1848], ["N", 0.6667, 0.3333, 0.1848], ["N", 0.8333, 0.6667, 0.1848], ["N", 0.8333, 0.1667, 0.1848], ["Ga", 0.0, 0.5, 0.2276], ["Ga", 0.1667, 0.8333, 0.2276], ["Ga", 0.0, 0.0, 0.2276], ["Ga", 0.1667, 0.3333, 0.2276], ["Ga", 0.3333, 0.6667, 0.2276], ["Ga", 0.3333, 0.1667, 0.2276], ["Ga", 0.5, 0.5, 0.2276], ["Ga", 0.6667, 0.8333, 0.2276], ["Ga", 0.5, 0.0, 0.2276], ["Ga", 0.6667, 0.3333, 0.2276], ["Ga", 0.8333, 0.6667, 0.2276], ["Ga", 0.8333, 0.1667, 0.2276], ["N", 0.1667, 0.6667, 0.2417], ["N", 0.3333, 1.0, 0.2417], ["N", 0.1667, 0.1667, 0.2417], ["N", 0.3333, 0.5, 0.2417], ["N", 0.5, 0.8333, 0.2417], ["N", 0.5, 0.3333, 0.2417], ["N", 0.6667, 0.6667, 0.2417], ["N", 0.8333, 1.0, 0.2417], ["N", 0.6667, 0.1667, 0.2417], ["N", 0.8333, 0.5, 0.2417], ["N", 0.0, 0.8333, 0.2417], ["N", 1.0, 0.3333, 0.2417], ["H", 0.3333, 1.0, 0.264], ["H", 0.1667, 0.1667, 0.264], ["H", 0.3333, 0.5, 0.264], ["H", 0.5, 0.8333, 0.264], ["H", 0.6667, 0.6667, 0.264], ["H", 0.6667, 0.1667, 0.264], ["H", 0.8333, 0.5, 0.264], ["H", 0.0, 0.8333, 0.264], ["H", 1.0, 0.3333, 0.264], ["O", 0.5752, 0.113, 0.8113], ["O", 0.3769, 0.1771, 0.6559], ["O", 0.6904, 0.5942, 0.8105], ["O", 0.762, 0.0293, 0.7953], ["Al", 0.3655, 0.6411, 0.8979], ["O", 0.3272, 0.9737, 0.7048], ["Al", 0.6044, 0.4247, 0.7298], ["N", 0.8016, 0.1239, 0.9539], ["O", 0.3803, 0.1551, 0.8578], ["O", 0.6728, 0.4732, 0.694], ["Al", 0.0189, 0.4479, 0.8882], ["O", 0.4784, 0.8352, 0.7055], ["N", 0.3717, 0.8898, 0.8647], ["O", 0.6239, 0.8062, 0.6533], ["Al", 0.4598, 0.1744, 0.821], ["Al", 0.4789, 0.7428, 0.6736], ["Al", 0.6707, 0.8888, 0.8185], ["O", 0.8212, 0.6941, 0.7558], ["Al", 0.4233, 0.3114, 0.8783], ["O", 0.8646, 0.6799, 0.6586], ["O", 0.6503, 0.7812, 0.9601], ["O", 0.171, 0.8612, 0.9609], ["Al", 0.0485, 0.5413, 0.7204], ["O", 0.2697, 0.2354, 0.7674], ["N", 0.7904, 0.6736, 0.8669], ["Al", 0.4969, 0.9946, 0.7205], ["O", 0.5031, 0.475, 0.7518], ["Al", 0.4344, 0.7901, 0.8464], ["O", 0.4562, 0.5674, 0.912], ["O", 0.3241, 0.6924, 0.653], ["O", 0.3348, 0.6263, 0.7539], ["N", 0.3465, 0.1592, 0.9595], ["Al", 0.0245, 0.7038, 0.9445], ["O", 0.6862, 0.3635, 0.7511], ["O", 0.8831, 0.4338, 0.7054], ["O", 0.0292, 0.7283, 0.9085], ["O", 0.1154, 0.0622, 0.8058], ["Si", 0.1771, 0.2237, 0.795], ["O", 0.6893, 0.3249, 0.6542], ["O", 0.0699, 0.9114, 0.6918], ["O", 0.5149, 0.3198, 0.9084], ["Al", 0.1581, 0.5005, 0.9461], ["Al", 0.7559, 0.8221, 0.8719], ["O", 0.183, 0.5486, 0.9092], ["O", 0.4934, 0.9924, 0.7572], ["Al", 0.7459, 0.2382, 0.9324], ["O", 0.9864, 0.5522, 0.8623], ["O", 0.4983, 0.4655, 0.6522], ["O", 0.5122, 0.4753, 0.9629], ["O", 0.2741, 0.3321, 0.8757], ["Al", 0.8788, 0.4526, 0.8319], ["Si", 0.1593, 0.8835, 0.7162], ["Al", 0.3515, 0.6328, 0.7913], ["O", 0.4803, 0.8187, 0.9139], ["O", 0.0372, 0.3279, 0.867], ["O", 0.6579, 0.3083, 0.9573], ["O", 0.8946, 0.3686, 0.9157], ["Al", 0.3512, 0.4637, 0.8425], ["Al", 0.4681, 0.6994, 0.73], ["O", 0.4378, 0.2985, 0.7113], ["O", 0.9993, 0.5515, 0.654], ["O", 0.164, 0.5377, 0.6947], ["O", 0.9919, 0.8316, 0.8062], ["Si", 0.6686, 0.1662, 0.6681], ["Al", 0.9666, 0.7025, 0.8736], ["Al", 0.4215, 0.9388, 0.7916], ["Al", 0.2708, 0.9743, 0.8679], ["Al", 0.1001, 0.6278, 0.7874], ["O", 0.35, 0.6128, 0.8595], ["O", 0.323, 0.9915, 0.9119], ["Al", 0.9983, 0.3636, 0.7806], ["O", 0.5148, 0.0374, 0.653], ["O", 0.9273, 0.9425, 0.6521], ["O", 0.0533, 0.0898, 0.8571], ["O", 0.1149, 0.7188, 0.7077], ["O", 0.1644, 0.5247, 0.8015], ["Al", 0.5252, 0.476, 0.7906], ["O", 0.6325, 0.7667, 0.7442], ["O", 0.2273, 0.3224, 0.8222], ["N", 0.6359, 0.1547, 0.7034], ["O", 0.896, 0.9637, 0.748], ["O", 0.442, 0.9714, 0.9605], ["Al", 0.6688, 0.9505, 0.9249], ["Al", 0.8314, 0.8379, 0.9423], ["Al", 0.5022, 0.3188, 0.945], ["O", 0.4165, 0.5863, 0.6959], ["O", 0.0321, 0.5123, 0.757], ["O", 0.8743, 0.3193, 0.8108], ["Al", 0.8546, 0.6766, 0.7922], ["O", 0.3241, 0.0227, 0.805], ["Al", 0.7288, 0.1756, 0.7917], ["N", 0.783, 0.8905, 0.9092], ["O", 0.5136, 0.4671, 0.8557], ["O", 0.7971, 0.1588, 0.654], ["O", 0.2212, 0.798, 0.7847], ["Al", 0.4949, 0.6151, 0.9471], ["O", 0.1407, 0.9229, 0.7482], ["O", 0.6138, 0.8372, 0.8556], ["O", 0.0602, 0.1822, 0.9097], ["O", 0.631, 0.0844, 0.9105], ["O", 0.8056, 0.7894, 0.703], ["O", 0.048, 0.5653, 0.9611], ["N", 0.4722, 0.8121, 0.8072], ["Si", 0.0116, 0.9585, 0.8334], ["Si", 0.9144, 0.8335, 0.6765], ["Al", 0.3482, 0.012, 0.6668], ["O", 0.433, 0.5482, 0.8074], ["Al", 0.1622, 0.929, 0.7866], ["O", 0.0428, 0.2283, 0.7809], ["Al", 0.4589, 0.9561, 0.8991], ["O", 0.4903, 0.3235, 0.8054], ["O", 0.8719, 0.7093, 0.9588], ["O", 0.2159, 0.3492, 0.7161], ["Al", 0.8808, 0.0918, 0.7648], ["Si", 0.2508, 0.4543, 0.6893], ["O", 0.839, 0.9001, 0.8349], ["O", 0.9666, 0.9978, 0.9599], ["Si", 0.1004, 0.2294, 0.8762], ["O", 0.7154, 0.4126, 0.8446], ["Al", 0.1668, 0.6757, 0.6699], ["Al", 0.9815, 0.1569, 0.9425], ["Si", 0.6797, 0.5373, 0.8463], ["Al", 0.5054, 0.349, 0.6753], ["N", 0.8372, 0.2267, 0.7568], ["Al", 0.7605, 0.2879, 0.7299], ["O", 0.2135, 0.8491, 0.6529], ["O", 0.9361, 0.5811, 0.8033], ["Si", 0.3209, 0.0034, 0.9478], ["O", 0.3338, 0.6095, 0.9617], ["O", 0.2063, 0.3815, 0.6577], ["Al", 0.337, 0.3315, 0.7365], ["O", 0.1107, 0.3295, 0.9602], ["Al", 0.8264, 0.4988, 0.675], ["Si", 0.7907, 0.8054, 0.7382], ["O", 0.0872, 0.8837, 0.8571]]}, "definitions": "The barrier for holes is the channel's valence edge less the insulator's, and that for electrons is the insulator's conduction edge less the channel's. By our own rule, the glass's valence edge passes over one filled level for every 20 anions, which in oxides usually puts it 0.2 to 0.7 eV under the highest, and with nitrogen can put it further. Its conduction edge passes over up to as many empty levels that are spread over fewer than ten atoms.", "run_times": ["r²SCAN and HSE06 on the channel's crystal (4 atoms): 11 s on 16 vCPUs (Intel Xeon).", "melt, quench and vibrations of the glass with PET-MAD, 6 runs (126 atoms): 1,116 to 2,886 s each on 4 vCPUs (AMD EPYC, Intel Xeon).", "r²SCAN relaxation of the glass in the DFT code, 6 runs (126 atoms): 120 to 196 s each on 16 vCPUs (AMD EPYC, Intel Xeon).", "levels of the glass in the DFT code, once with HSE06 and twice with dielectric-dependent PBE0, 6 runs (126 atoms): 139 to 372 s each on 16 vCPUs (AMD EPYC).", "melt and quench of the insulator on the channel with PET-MAD, 10 runs (303 atoms): 729 to 2,901 s each on 16 vCPUs (AMD EPYC, Intel Xeon).", "r²SCAN relaxation of the stack in the DFT code, 10 runs (393 atoms): 311 to 972 s each on 16 vCPUs (AMD EPYC, Intel Xeon)."]}